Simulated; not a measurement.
{"formula": "MgRh2Bi", "space_group": "P4/mmm", "property": "electric field gradients and quadrupole couplings", "method": {"name": "r²SCAN", "program": "dft", "known_error": "In our tests on 74 crystals, 83 quadrupole couplings of various elements lay typically 10% from the measured ones, and within 25% four times in five, though small ones can be far off."}, "notes": ["The gradients are for atoms at rest. Vzz is the tensor's principal value of largest size. A coupling is the size of eQVzz/h, for the isotope's tabulated quadrupole moment Q (Stone, IAEA, INDC(NDS)-0833, 2021, and for Bi arXiv:2503.19488). The gradients are calculated with harder PAW data than usual, which can change the gradients at elements other than Bi by about a tenth.", "Spin–orbit coupling is left out, which can move the gradients at and beside Bi. In our tests it moved some heavy elements' by next to nothing, and Bi's in Bi₂Se₃ by over half."], "caution": "Some of these results are doubtful; see the notes after them.", "structure": {"cell": {"a": 4.313, "c": 3.615}, "sites": [["Mg", "1a", 0, 0, 0], ["Rh", "2e", 0, 0.5, 0.5], ["Bi", "1c", 0.5, 0.5, 0]], "relaxed_in": "r²SCAN", "starting_structure": "a calculated one from the Alexandria database"}, "values": {"sites": {"Mg": {"Vzz_1e21_V_per_m2": -1.71, "asymmetry": 0.0, "isotope": "25Mg", "quadrupole_coupling_size_MHz": 8.25, "highest_NQR_line_MHz": 2.47}, "Rh": {"Vzz_1e21_V_per_m2": -5.77, "asymmetry": 0.45}, "Bi": {"Vzz_1e21_V_per_m2": -4.02, "asymmetry": 0.0, "Vzz_axis": "along c", "isotope": "209Bi", "quadrupole_coupling_size_MHz": 41.1, "highest_NQR_line_MHz": 6.84}}}, "ground_state": {"method": "r²SCAN", "program": "dft", "energy_above_hull_meV_per_atom": 90, "magnetic_order": "none"}, "notes_on_the_results": {"notes": ["By Löwdin's projections, Bi's p orbital along the axis of Vzz holds 1.08 electrons, and the two across it 1.17 each on average. These counts move charge from anions to cations, so they compare only between sites with like neighbours, and to about 0.03 electron. In our tests an imbalance of under 0.2 electron followed the gradient poorly.", "At Mg and Rh, a coarser mesh of k-points may change the gradient by up to a quarter, or by 0.04 × 10²¹ V/m² where it is small."]}, "run_times": {"this_property": ["r²SCAN single point with electric field gradients (4 atoms, 15,162 k-points, 800 eV cutoff): 45 s on 16 vCPUs (Intel Xeon).", "r²SCAN single point with electric field gradients (4 atoms, 5,880 k-points, 800 eV cutoff): 72 s on 4 vCPUs (Intel Xeon).", "r²SCAN single point (4 atoms, 3,042 k-points): 28 s on 4 vCPUs (Intel Xeon).", "Together these used 19 vCPU-minutes."]}}